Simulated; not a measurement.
{"formula": "LiTlCdTe2", "space_group": "C2/m", "property": "effective masses", "method": {"name": "r²SCAN+rVV10 without spin–orbit coupling or phonons, as the bare bands' conductivity masses, averaged over each edge's carriers at 300 K", "program": "The DFT code and BoltzTraP2 26.3.1", "known_error": "Without spin–orbit coupling, masses in compounds of Tl, Pb, Bi, Po or At can be far off, and in our tests on two lead chalcogenides were about four times the measured ones or more."}, "notes": ["A carrier's mass is the harmonic mean over directions.", "The distance to the next band is the least at one k-point, among the states within 0.1 eV of the edge.", "Spin–orbit coupling on its heavy atoms can change the masses markedly.", "Coordinates of k are in the reciprocal axes of the conventional cell.", "The remaining notes are on the crystal's structure and ground state.", "The gap in r²SCAN+rVV10 is typically 20 to 30% too narrow, by our tests.", "With spin–orbit coupling a gap in r²SCAN+rVV10 is usually too narrow, so it needn't be nearer the real one than the gap without."], "values": {"electron_mass_mₑ": 0.34, "electron_masses_by_direction_mₑ": {"along b": 0.17, "at 7° from the normal to the bc plane": 0.52, "at 7° from c": 1.1}, "electron_density_of_states_mass_mₑ": 0.69, "effective_density_of_conduction_states_at_300_K_per_cm3": 1.4e+19, "conduction_bottom_at": "near k = (0.83, 0, −0.07)", "distance_to_the_next_conduction_band_eV": 0.19, "hole_mass_mₑ": 0.96, "hole_masses_by_direction_mₑ": {"at 19° from a": 0.67, "at 19° from the normal to the ab plane": 0.92, "along b": 1.8}, "hole_density_of_states_mass_mₑ": 1.6, "effective_density_of_valence_states_at_300_K_per_cm3": 5.3e+19, "valence_top_at": "Γ", "distance_to_the_next_valence_band_eV": 0.17}, "structure": {"cell": {"a": 14.473, "b": 4.689, "c": 11.364, "beta": 127.36}, "sites": [["Li", "4i", 0.1362, 0, 0.4262], ["Tl", "4i", 0.3246, 0, 0.8663], ["Cd", "4i", 0.4485, 0, 0.3009], ["Te", "4i", 0.0801, 0, 0.858], ["Te", "4i", 0.3206, 0, 0.4149]], "relaxed_in": "r²SCAN+rVV10", "starting_structure": "a calculated one from the Alexandria database"}, "ground_state": {"method": "r²SCAN+rVV10", "program": "dft", "energy_above_hull_meV_per_atom": 26, "magnetic_order": "none"}, "run_times": {"this_property": ["r²SCAN+rVV10 single point with band energies, 6 runs (10 atoms, 30 k-points): from 4 s (bands at 55 k-points) to 10 s (bands at 320 k-points) on 16 vCPUs (AMD EPYC), summing to 47 s.", "r²SCAN+rVV10 single point with band energies (10 atoms, 30 k-points, bands at 1 k-point): 5 s on 4 vCPUs (AMD EPYC).", "BoltzTraP2, band interpolation and Boltzmann transport (10 atoms, 5 bands, 776 irreducible k-points): 33 s on 4 vCPUs (Intel Xeon).", "Together these used 15 vCPU-minutes."]}}